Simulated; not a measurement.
{"film": "amorphous Ga–Zn oxide (Ga:Zn = 1:2)", "defect": "one added H", "method": "Plane-wave PAW DFT in VASP 6.6.1, with the potentials In_d, Ga_d_GW, Zn, O and H, at 450 eV, in a periodic amorphous cell of about 72 metal atoms, made self-consistent at the one k-point (¼, ¼, ¼). Each run begins with a rough one in PBEsol, which in a charged cell gives a BRMIX warning, as it starts from neutral atoms. Every run is a single point at a structure that r²SCAN relaxed in our DFT code, in a cell that a learned potential had quenched. A defect's structure is a minimum from a search about one site. It needn't be the lowest there, nor its charge the stable one. The cell has one defect for about 100 O, and a uniform background cancels any charge. Its O are matched to the perfect film's by the least movement, which also names any vacant site, and a distance from the defect is from the nearest of that site and its H. r²SCAN and LAK are meta-GGAs, and HSE06 is a screened hybrid. A shift is a core electron's binding energy, as XPS sees it, less its element's mean in the perfect cell. An initial-state shift has no hole, and is that of the depth of r²SCAN's 1s level, for the metals too. A shift with the hole comes from the cost in total energy of taking an electron from one atom's O 1s, In 3d, Ga 2p or Zn 2p shell and out of the cell, while the valence electrons relax, without spin, and the atoms and the other core electrons are held. That cost less the 1s level's depth is set against its mean over eight O, or two atoms of that metal, drawn at random from the perfect cell, and the difference is added to the initial-state shift. A defect's cell is aligned with the perfect one on the levels of the half of the atoms that lie furthest from the defect. The atoms described are any hydroxyl's O, the nearest metal to any H on metal and, where electrons are trapped, the nearby metal or pair of metals whose spheres gain most s electrons in r²SCAN. Beside an H, those must also match the metals that hold the electrons in our DFT code. If that leaves no O or no metal, the most changed one is added, which is that within 4 Å whose 1s level the defect moves most, up or down. In, Ga and Zn count as bonded to O within 2.65, 2.35 and 2.5 Å, and to H within 2.45, 2.2 and 2.25, and H to O within 1.3.", "film's_making": "The film is modelled by 7 cubic, periodic and stoichiometric cells of 156 atoms, with no surface and no hydrogen of their own. A learned potential cooled each from a melt, at 30 K/ps from 1,900 to 700 K, at no pressure. Most compositions were cooled more slowly, but those like this one then tend to crystallise. 1 more of this film's cells was dropped for beginning to crystallise. r²SCAN relaxed the cells to zero pressure, though a cube keeps a shear stress of about 1 GPa, and aged them: it put a vacancy (neutral, and +2) or a proton at each O, or a hydride beside each metal atom, relaxed, undid that and relaxed again, and kept any form that was over 0.04 eV lower with no O–O or metal–metal bond. A wider search can still find lower ones. A sputtered or ALD film isn't made so, and its structure may differ.", "known_errors": "An initial-state shift can have the wrong sign beside a defect: in our first 450 or so defects, r²SCAN's hole added 0.4 to 1.0 eV at a hydroxyl, and took 0.3 to 1.0 eV from a metal with trapped electrons, 0.2 ± 0.1 from a hydride's metal and 0.1 ± 0.2 from an O beside a vacancy. Beside a charged defect that was alone, with no free carriers, the shifts would be roughly 0.2 eV higher for each positive charge and lower for each negative one, which can be 100% of them, and that isn't added. The few drawn atoms leave the zero of the shifts with a hole unsure by about 0.04 eV, or 8% of a shift of 0.5 eV. In five defects' cells, a cutoff of 600 eV or four k-points moved r²SCAN's shifts by at most 0.01 eV, or 2% of their mean size. Between gases, such shifts were within about 5% of those of PySCF with all electrons, though each metal had only two or three gases. No larger cell was tried, and no second code has repeated a film.", "lab_check": "Against hydroxyls' measured O 1s shifts in eight crystalline hydroxides and oxyhydroxides, r²SCAN's were 14% (0.16 eV) off on average, mostly too small, which passes our bar of 25%. LAK's and HSE06's were 12% off. In amorphous InGaZnO₄, ZnGa₂O₄ and ZnAl₂O₄, seven separations of O 1s from a metal's line, less the same in that metal's own oxide, were 92% (0.23 eV) off in r²SCAN, which misses that bar, though the sources themselves scatter by 0.1 to 0.3 eV. The shifts of metal–metal bonds in GaSe and InSe had the right sign and were 33% too small, but are too few for a test. No shift at a vacancy or a hydride was checked.", "series": "XPS shifts: added H atoms in amorphous Ga–Zn oxide (Ga:Zn = 1:2)", "cell": {"name": "cell 3, site 96", "atoms_with_no_defect": "Ga24 Zn48 O84", "side_Å": 12.61, "film's_density_g/cm³": 5.14}, "charge": "+1", "hydrogen_is": "a hydroxyl", "atoms_within_4_Å_of_the_defect_or_described_below,_by_their_numbers_in_this_cell,_xyz_in_Å": "H 156: 0.00 0.00 0.00; O 89: 0.22 -0.97 -0.08; O 146: 0.63 1.47 0.01; Zn 64: 2.19 0.25 -0.17; Ga 8: -0.69 -2.10 1.07; Zn 25: 0.54 -1.50 -1.98; O 126: -2.26 0.90 -1.59; Zn 54: 0.35 2.46 -1.56; O 83: 2.13 -0.43 -2.07; Ga 5: 0.59 2.50 1.56; Zn 40: -2.65 -0.98 -1.07; O 78: -2.45 -1.90 0.61; O 96: -0.77 -1.39 2.78; O 133: 2.82 -0.82 1.39; O 140: -1.32 -1.45 -2.59; Zn 36: -1.21 0.55 -3.16; O 81: 0.93 1.38 3.02; Zn 56: -0.75 0.50 3.45; Zn 27: 2.20 -2.65 1.17; O 137: 0.48 -3.54 0.83; O 123: -2.50 0.85 2.70; O 88: 3.51 1.74 -0.41; O 113: 0.21 1.92 -3.44; Zn 35: -2.92 -1.18 2.39; O 80: -0.95 3.44 1.70; Zn 46: 2.54 0.24 3.03; Ga 22: -2.74 2.62 -1.23", "atoms": [{"line": "O 1s of atom 89", "is": "a hydroxyl's O", "neighbours_(and_how_many_O_each_metal_has)": "Ga at 1.85 Å (4 O), Zn at 2.00 Å (4 O), Zn at 2.32 Å (5 O); H at 1.002 Å", "from_the_defect_Å": 1.0, "in_the_perfect_film": "Ga at 1.81 Å (4 O), Zn at 1.93 Å (4 O), Zn at 2.02 Å (5 O), Zn at 2.10 Å (5 O)", "moved_from_there_Å": 0.62, "initial-state_shift_in_r²SCAN_eV": 0.56, "of_which_the_change_from_the_perfect_film_eV": 1.22, "shift_with_the_hole_eV": {"r²SCAN": 1.11, "LAK": 1.21, "HSE06": 1.13}}, {"line": "Zn 2p of atom 64", "is": "the most changed metal within 4 Å", "neighbours": "O at 1.99, 1.99, 2.01, 2.02 and 2.32 Å; nearest metal Zn at 3.02 Å", "from_the_defect_Å": 2.21, "in_the_perfect_film": "O at 1.94, 2.02, 2.06, 2.09 and 2.10 Å; nearest metal Zn at 2.88 Å", "moved_from_there_Å": 0.19, "initial-state_shift_in_r²SCAN_eV": 0.04, "of_which_the_change_from_the_perfect_film_eV": 0.6, "shift_with_the_hole_eV": {"r²SCAN": 0.1, "LAK": 0.15, "HSE06": 0.1}}], "other_atoms_within_4_Å": {"columns": "the atom (and its neighbours), its distance from the defect in Å, its initial-state shift in r²SCAN, and the change in that from the perfect film, in eV", "rows": ["O 146 (GaZn2) 1.60 -0.05 0.51", "Ga 8 (4 O) 2.46 0.17 0.34", "Zn 25 (4 O) 2.55 0.34 0.46", "O 126 (GaZn2) 2.90 -0.19 0.09", "Zn 54 (4 O) 2.93 0.42 0.12", "O 83 (Zn4) 3.00 0.38 0.37", "Ga 5 (4 O) 3.00 -0.41 0.20", "Zn 40 (4 O) 3.02 -0.05 0.12", "O 78 (GaZn2) 3.16 -0.21 0.05", "O 96 (GaZn3) 3.21 0.03 0.05", "O 133 (GaZn3) 3.25 0.19 0.56", "O 140 (Zn4) 3.25 -0.10 0.03", "Zn 36 (4 O) 3.43 0.36 0.13", "O 81 (GaZn3) 3.45 0.10 0.06", "Zn 56 (4 O) 3.56 -0.10 0.02", "Zn 27 (4 O, was 5 O) 3.64 0.56 0.53", "O 137 (GaZn3) 3.66 0.72 0.68", "O 123 (Zn4) 3.78 -0.31 0.03", "O 88 (GaZn3) 3.94 0.40 0.17", "O 113 (GaZn3) 3.95 0.71 0.03", "Zn 35 (5 O) 3.95 -0.15 0.01", "O 80 (GaZn2) 3.95 -0.67 0.10", "Zn 46 (4 O) 3.96 -0.28 0.14", "Ga 22 (4 O) 3.99 -0.29 0.02"]}, "initial-state_shifts_in_r²SCAN_of_the_cell's_83_O_other_than_a_hydroxyl's": {"mean_change_from_the_perfect_film_of_the_13_within_4_Å_eV": 0.21, "greatest_eV": {"here": 0.87, "at_the_same_sites_in_the_perfect_film": 0.91}, "number_over_+0.8_eV": {"here": 5, "at_the_same_sites_in_the_perfect_film": 3}}, "rough_addition_to_the_shifts_beside_the_defect_if_it_were_alone,_with_no_background_or_free_carriers,_as_a_point_charge_in_the_film's_calculated_static_permittivity_eV": 0.25, "mean_seconds_for_one_hole_on_16_vCPUs,_with_the_last_two_starting_from_r²SCAN's_orbitals": {"the start in PBEsol": 174, "r²SCAN": 213, "LAK": 343, "HSE06": 1918}, "run_times": ["r²SCAN ground state, with core levels and field gradients, in VASP, 2 runs (156 to 157 atoms): 485 to 569 s each on 16 vCPUs (AMD EPYC).", "single points with a core hole in r²SCAN, then LAK, then HSE06, in VASP, 2 runs (157 atoms): 2,428 to 2,870 s each on 16 vCPUs (Intel Xeon).", "LAK ground state, with core levels and field gradients, in VASP (157 atoms): 506 s on 16 vCPUs (Intel Xeon).", "HSE06 ground state, with core levels and field gradients, in VASP (157 atoms): 2,328 s on 16 vCPUs (Intel Xeon)."]}